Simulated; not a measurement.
{"formula": "SrCoGe2O6", "space_group": "C2/c", "property": "surface energy and band edges", "of": {"face": "(1 1 -1)", "termination": "SrO, with O at 0.40 Å beneath it as cut"}, "method": {"name": "r²SCAN+U (U = 2.3 eV on Co) on a slab", "program": "dft", "known_error": "Magnets with a gap are untested, and on ten faces of other crystals ionisation energies were on average 0.8 eV too low in r²SCAN and 0.4 eV off in HSE06, and up to 1.7 and 1.1 too low. No slab in those tests had a U."}, "notes": ["The slab was started in the crystal's magnetic order, and no other was tried at the face.", "The band edges are the crystal's own, and leave out the face's states in the gap.", "The moments are sizes, for each element's outermost atoms, however deep those lie. Each is within a sphere whose radius is about 0.4 of its atom's shortest bond, so a change in that bond at the face changes the value by that alone.", "The cut breaks 10.9 Sr–O (2.49 to 2.73 Å), 3.6 Co–O (2.16 Å) and 3.6 Ge–O (1.82 Å) bonds per nm², for the two new faces together.", "The slab is bare and stoichiometric. A learned potential (PET-OMat) chose its cut and starting positions, from which r²SCAN+U relaxed it, with its middle held. A reconstruction may have been missed.", "The remaining notes are on the crystal's structure and ground state.", "In our tests on oxides, the gap in r²SCAN with a U missed measured ones by 0.5 eV on average, and was about as often too wide as too narrow.", "r²SCAN+U can choose the wrong magnetic order, or give one to a crystal that really has none."], "caution": "Some of these results are doubtful; see the notes after them.", "values": {"surface_energy_J_per_m2": 0.97, "ionisation_energy_eV": 5.29, "electron_affinity_eV": 2.52, "gap_at_face_eV": 2.52, "filled_surface_states_above_valence_top_eV": 0.25, "tensile_surface_stress_averaged_over_directions_N_per_m": 0.0, "outer_atoms_move_out_from_slab_middle_A": {"O": -0.09, "Sr": -0.1}, "moment_within_spheres_of_topmost_atoms_μB": {"Co": 2.54}, "their_moment_within_spheres_in_the_crystal_μB": {"Co": 2.64}}, "structure": {"cell": {"a": 10.264, "b": 9.273, "c": 5.501, "beta": 105.53}, "sites": [["Sr", "4e", 0, 0.1947, 0.25], ["Co", "4e", 0, 0.5917, 0.25], ["Ge", "8f", 0.2188, 0.0961, 0.789], ["O", "8f", 0.1071, 0.4161, 0.1325], ["O", "8f", 0.1452, 0.0201, 0.0206], ["O", "8f", 0.1444, 0.2597, 0.6896]], "relaxed_in": "r²SCAN+U (U = 2.3 eV on Co)", "starting_structure": "a calculated one from the Materials Cloud three-dimensional crystals database, as copied in the data set Massive Atomic Diversity", "slab": {"atoms": 200, "thickness_A": 23.0, "surface_cell": {"a": 10.27, "b": 10.78, "gamma": 82.1}}}, "ground_state": {"method": "r²SCAN+U", "program": "dft", "energy_above_hull_meV_per_atom": 0, "magnetic_order": "antiferromagnetic"}, "notes_on_the_results": {"notes": ["Relaxing forms new Ge–O bonds of 1.87 Å in place of severed ones.", "It moves Ge atoms by up to 1.0 Å, so the values are of a face that has rearranged, and may no longer end as it was cut.", "A calculation of the band edges in HSE06 failed.", "In the slab's middle, the orbitals that have a U started from the crystal's own filling. Near its faces they went on from a thinner slab's, which had started from that too. The free atoms were slightly shaken. Some or all of the outer Co ions ended in another filling than the crystal's. The outer ions' other fillings weren't searched, and one may lie lower."]}, "run_times": {"this_property": ["The learned potential PET-OMat, first guess at the structure, which DFT may not use (40 atoms): 8 s on 4 vCPUs (Intel Xeon).", "The learned potential PET-OMat, screening and relaxations of candidate slabs, 5 runs: from 8 s (at most 96 atoms) to 21 min (at most 200 atoms, 11 faces) on 16 vCPUs, summing to 31 min.", "r²SCAN+U relaxation in a fixed cell, 9 runs (spin-polarised): from 93 s (40 atoms, 24 k-points, 5 steps) to 20 min (120 atoms, 4 k-points, cell with vacuum, 8 steps) on 16 vCPUs (AMD EPYC), summing to 61 min.", "r²SCAN+U relaxation in a fixed cell (200 atoms, 4 k-points, spin-polarised, cell with vacuum, 7 steps): 13 min on 32 vCPUs (AMD EPYC).", "r²SCAN+U single point, 13 runs (spin-polarised): from 27 s (40 atoms, 24 k-points) to 6.2 min (200 atoms, 4 k-points, cell with vacuum) on 16 vCPUs (AMD EPYC), summing to 26 min.", "r²SCAN+U single point with band energies, 4 runs (spin-polarised): from 20 s (40 atoms, 16 k-points, bands at 1 k-point) to 21 min (200 atoms, 4 k-points, bands at 14 k-points, cell with vacuum) on 16 vCPUs (AMD EPYC), summing to 39 min.", "HSE06 single point with band energies (40 atoms, 16 k-points, bands at 1 k-point, spin-polarised): 83 s on 32 vCPUs (AMD EPYC).", "HSE06 single point, 2 runs (80 atoms, spin-polarised, cell with vacuum): 1.9 h (3 k-points) and 2.7 h (6 k-points) on 32 vCPUs (AMD EPYC).", "HSE06 single point, out of memory (120 atoms, 4 k-points, spin-polarised, cell with vacuum): 75 s on 16 vCPUs (AMD EPYC).", "Together these used 199 vCPU-hours.", "These runs were for 4 cuts of its faces together."]}}